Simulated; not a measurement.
{"formula": "BaMn2P2", "space_group": "I4/mmm", "property": "the elastic constants, and the bulk, shear and Young's moduli", "method": {"name": "small strains, starting from the crystal as relaxed in vdW-DF-cx", "program": "VASP 6.6.1", "run_in": "vdW-DF-cx", "as_run": ["VASP strained the relaxed crystal, in vdW-DF-cx."], "in_general": "The cell is strained slightly along each independent direction, its atoms are relaxed, and the elastic constants are read from the stresses, in the ground state's own method and magnetic order. The moduli are Hill's means for a dense polycrystal at 0 K. They say how a perfect crystal gives at first, and nothing of when it yields or breaks. Our DFT code, VASP or ABINIT gives the forces and stresses, and our own scripts fit the constants to them. Outside our DFT code they also relax the atoms, and they correct VASP's stress for its cutoff."}, "notes": ["VASP strained the relaxed crystal, in vdW-DF-cx."], "values": {"bulk_modulus_in_GPa": 96, "shear_modulus_in_GPa": 52, "Young's_modulus_in_GPa": 132}, "structure": {"cell": {"a": 3.754, "c": 12.668}, "sites": [["Ba", "2a", 0, 0, 0], ["Mn", "4d", 0, 0.5, 0.25], ["P", "4e", 0, 0, 0.3492]], "relaxed_in": "vdW-DF-cx", "starting_structure": "a measured one from the Crystallography Open Database"}, "notes_on_the_results": {"notes": ["Elastic constants in GPa (atoms relaxed under strains of about 2%, x along a and y in the plane of a and b): C₁₁ = 154, C₁₂ = 78.5, C₁₃ = 69.7, C₃₃ = 125, C₄₄ = 58.5, C₆₆ = 86.8.", "A polycrystal, by Hill's mean: bulk modulus 95.7 GPa, shear modulus 52.0 GPa, Young's modulus 132 GPa, Poisson's ratio 0.27."]}, "run_times": {"this_calculation": ["The learned potential PET-OMat, finite-difference Hessian to precondition DFT's relaxation, 5 runs (5 atoms): 11 to 12 s each on 4 vCPUs (AMD EPYC), summing to 59 s.", "VASP, vdW-DF-cx relaxation in a fixed cell for the elastic constants, 5 runs (5 atoms, 18×18×18 k-mesh, spin-polarised): from 11 min (2 steps) to 1.9 h (4 steps) on 16 vCPUs (Intel Xeon), summing to 5.3 h.", "Together these used 84 vCPU-hours."]}}